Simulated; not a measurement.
{"formula": "Li2CeCuCl8", "space_group": "P-1", "property": "band gap", "method": {"name": "HSE06, without phonons or spin–orbit coupling", "program": "dft", "known_error": "In our tests on 44 magnetic insulators of 3d metals, HSE06 missed the measured gap, mostly an edge of absorption, by 0.7 eV on average, and was usually too wide."}, "notes": ["Whether the gap is direct is judged in the zone of the magnetic cell, which is twice as large as the crystal's primitive cell and folds its bands.", "The remaining notes are on the crystal's structure and ground state.", "r²SCAN binds monovalent Cu in halides too weakly against divalent Cu and the metal, by 0.3 to 0.5 eV for each Cu atom in our tests against measurement. So it makes the real CuCl, CuBr and CuI unstable, and halides with less Cu too stable.", "r²SCAN+rVV10 can choose the wrong magnetic order, or give one to a crystal that really has none."], "caution": "The crystal's structure or ground state is in some doubt; see the notes after the results.", "structure": {"cell": {"a": 5.945, "b": 6.175, "c": 7.502, "alpha": 87.51, "beta": 87.94, "gamma": 84.26}, "sites": [["Li", "2i", 0.4911, 0.4889, 0.7278], ["Ce", "1a", 0, 0, 0], ["Cu", "1b", 0, 0, 0.5], ["Cl", "2i", 0.2149, 0.1546, 0.2704], ["Cl", "2i", 0.2575, 0.1686, 0.7557], ["Cl", "2i", 0.2681, 0.6424, 0.0052], ["Cl", "2i", 0.2498, 0.6881, 0.5016]], "relaxed_in": "r²SCAN+rVV10", "starting_structure": "a calculated one from the Alexandria database"}, "values": {"band_gap_eV": 2.5, "gap_type": "indirect, but nearly direct", "least_direct_gap_eV": 2.51, "sizes_of_the_largest_moments_within_atomic_spheres_μB": {"Cu": 0.67}}, "ground_state": {"method": "r²SCAN+rVV10", "program": "dft", "energy_above_hull_meV_per_atom": 64, "band_gap_eV": 1.09, "magnetic_order": "antiferromagnetic"}, "notes_on_the_results": {"notes": ["The remaining notes are on the crystal's structure and ground state.", "The crystal's relaxation moved far from the starting structure."]}, "run_times": {"this_property": ["HSE06 single point with band energies (24 atoms, 18 k-points, bands at 8 k-points, spin-polarised): 5.4 min on 32 vCPUs (AMD EPYC)."]}}